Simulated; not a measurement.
{"material": "amorphous Si₇₃Mg₂₇ oxynitride with 72% N", "family": "silicate glasses and oxynitrides", "design": {"base": "Si", "second": "Mg", "second_percent": 27, "third": null, "third_percent": 0, "fourth": null, "fourth_percent": 0, "nitrogen": 72}, "nominal_atomic_percent": {"Mg": 11.88, "N": 40.31, "O": 15.68, "Si": 32.13}, "method": "One cell of this glass, which learned potentials quenched from the melt and DFT then relaxed. One cell's values scatter about the glass's. Springs kept the hot anions from pairing. So fast a quench leaves more disorder than a real glass has, and the composition may really crystallise or unmix. VASP then calculated the cells in r²SCAN+rVV10 at one k-point, without spin. A cell counts as relaxed if no force is over 0.15 eV/Å. A learned potential proposes how the ions follow a strain or a field, and directions in which it slides are pinned. That can leave one cell's modulus a fifth too high. The moduli are Voigt's averages, an upper bound. Neighbours are counted within 1.32 times the cation's usual distance to its three nearest anions, and their means are over the cations. The mean bond length averages each kind of bond's median. The formation energy is from the elements' crystals and molecules, whose runs had their own cutoff and k-meshes, with no correction. The electrons' responses are plain r²SCAN's. The spectrum is of independent electrons on a finer mesh, with the empty bands raised by HSE06's shift. Tauc's line is fitted where α is 30,000 to 200,000 per cm, and no gap is given where it ends well below the cells' lowest transitions. The index is at 633 nm, from ε∞ in a finite field, with that spectrum's dispersion.", "check_against_measurements": {"summary": "Against measurements on dense films and bulk glasses of oxides and oxynitrides, this method's mean error, and its root-mean-square error in a change, were: density 1% low and 5% (45 cases); Young's modulus 18% low and 21% (29 cases); index 1% high and 3% (34 cases); dielectric constant κ 3% low and 37% (76 cases); Tauc gap 13% low and 23% (31 cases, and 1 with no value). Over amorphous materials of all sorts, they were 1% high and 2% for 50 bond lengths, and 1% high and 13% for 53 coordination numbers. No formation energy or thermal conductivity was compared.", "properties": {"density": {"bar": "met", "least_change_taken_as_resolved": "12%"}, "Young's modulus": {"bar": "missed, with an error in a change of 21% (23% among films), against a bar of 11% and 64% for predicting no change", "least_change_taken_as_resolved": "26%"}, "refractive index": {"bar": "missed, with an error in a change of 4.1% among films, against a bar of 3.5% and 19% for predicting no change", "least_change_taken_as_resolved": "7%"}, "dielectric constant κ": {"bar": "missed, with an error in a change of 37% (45% among films), against a bar of 15% and 90% for predicting no change", "least_change_taken_as_resolved": "57%"}, "Tauc gap": {"bar": "missed, with an error in a change of 23%, against a bar of 9% and 39% for predicting no change", "least_change_taken_as_resolved": "26%"}, "mean bond length": {"bar": "missed, with an error in a change of 2.7% among films, against a bar of 2% and 22% for predicting no change", "least_change_taken_as_resolved": "4%"}, "mean coordination number": {"bar": "missed, with an error in a change of 13% (15% among films), against a bar of 10% and 69% for predicting no change", "least_change_taken_as_resolved": "17%"}}}, "atoms_in_the_cell": {"Mg": 12, "N": 40, "O": 16, "Si": 32}, "density_g_per_cm3": 2.887, "youngs_modulus_gpa": 182.594, "mean_coordination": 4.114, "mean_bond_length_angstrom": 1.832, "formation_energy_ev_per_atom": -1.626, "static_dielectric_constant": 8.864, "refractive_index": 1.884, "tauc_gap_ev": 4.996, "bulk_modulus_gpa": 126.313, "shear_modulus_gpa": 72.511, "electronic_dielectric_constant": 3.46, "hse06_gap_between_levels_at_gamma_ev": 4.341, "failures": [], "structure_from_the_learned_potential": {"cubic_cell_side_angstrom": 10.506, "positions_angstrom": {"Mg": [[5.011, 7.865, 1.075], [0.577, 8.442, 5.076], [3.38, 4.515, 1.528], [1.544, 10.293, 2.893], [6.094, 1.089, 10.061], [1.695, 7.477, 8.272], [10.249, 4.453, 1.749], [9.63, 1.815, 9.238], [10.328, 7.736, 2.416], [9.455, 0.742, 2.203], [4.373, 8.221, 7.661], [8.02, 3.722, 7.658]], "N": [[3.351, 6.347, 7.462], [7.893, 6.745, 6.531], [9.804, 2.539, 7.216], [6.607, 6.639, 0.791], [0.286, 10.431, 8.591], [10.037, 6.551, 4.444], [4.245, 3.816, 8.784], [7.208, 6.134, 3.556], [2.518, 3.024, 0.501], [1.72, 6.783, 2.102], [1.779, 0.048, 0.395], [5.789, 1.806, 1.495], [1.397, 3.906, 8.557], [2.868, 9.423, 8.537], [0.015, 7.87, 7.217], [6.12, 2.722, 4.062], [5.976, 9.111, 7.166], [8.015, 8.604, 4.973], [3.324, 5.7, 10.365], [9.859, 10.353, 5.941], [0.697, 6.34, 9.955], [2.638, 8.941, 3.871], [8.069, 0.635, 3.601], [4.041, 0.072, 5.881], [7.599, 4.013, 1.638], [0.762, 1.714, 2.287], [5.436, 1.26, 8.166], [5.261, 10.322, 3.513], [1.666, 1.069, 6.557], [9.76, 3.791, 10.378], [9.78, 5.096, 7.868], [10.248, 9.481, 3.406], [4.707, 9.987, 0.497], [10.295, 8.587, 0.421], [4.866, 5.249, 5.029], [4.095, 2.781, 6.196], [9.258, 6.275, 1.447], [1.04, 4.278, 3.27], [8.495, 6.981, 9.223], [4.436, 7.031, 2.871]], "O": [[6.632, 0.806, 5.804], [10.444, 2.189, 4.712], [7.264, 4.668, 9.43], [2.504, 2.081, 4.297], [6.257, 3.637, 6.811], [7.716, 2.282, 9.687], [9.603, 0.663, 0.288], [3.239, 0.972, 2.199], [2.696, 1.567, 8.844], [4.304, 7.896, 5.519], [2.323, 6.391, 4.716], [5.156, 4.516, 2.465], [1.023, 4.518, 5.871], [2.97, 8.118, 0.23], [8.353, 9.283, 7.773], [5.54, 6.487, 8.828]], "Si": [[5.544, 0.188, 6.861], [5.456, 5.868, 3.504], [3.164, 9.68, 10.26], [7.672, 5.864, 1.868], [5.348, 3.593, 5.35], [0.182, 4.786, 9.382], [7.412, 8.504, 6.623], [8.952, 9.944, 4.405], [2.716, 3.129, 9.347], [4.13, 9.418, 4.609], [0.186, 10.063, 10.343], [0.805, 5.402, 4.504], [4.104, 5.544, 8.869], [2.118, 6.715, 0.464], [3.086, 1.51, 5.701], [8.336, 6.884, 4.786], [9.906, 9.476, 7.428], [6.541, 0.959, 4.185], [4.79, 0.486, 1.938], [8.054, 3.652, 10.504], [3.745, 6.345, 5.792], [6.958, 6.291, 9.698], [6.208, 3.172, 2.376], [2.054, 1.588, 1.195], [2.831, 7.357, 3.227], [5.007, 2.782, 7.662], [1.09, 2.633, 3.655], [9.219, 6.709, 7.637], [0.006, 1.408, 6.123], [9.656, 7.134, 10.499], [1.957, 0.324, 8.089], [0.341, 3.913, 7.188]]}}, "structure_relaxed_by_dft": {"cubic_cell_side_angstrom": 10.489, "positions_angstrom": {"Mg": [[5.016, 7.873, 1.081], [0.567, 8.424, 5.072], [3.383, 4.5, 1.517], [1.541, 10.271, 2.89], [6.088, 1.087, 10.05], [1.689, 7.455, 8.248], [10.22, 4.436, 1.753], [9.606, 1.812, 9.207], [10.312, 7.719, 2.415], [9.441, 0.733, 2.193], [4.375, 8.175, 7.679], [8.019, 3.758, 7.639]], "N": [[3.339, 6.324, 7.452], [7.876, 6.716, 6.518], [9.779, 2.545, 7.2], [6.588, 6.624, 0.791], [0.28, 10.419, 8.571], [10.021, 6.541, 4.436], [4.252, 3.803, 8.784], [7.196, 6.118, 3.553], [2.511, 3.016, 0.496], [1.715, 6.78, 2.107], [1.778, 0.044, 0.39], [5.774, 1.81, 1.494], [1.407, 3.902, 8.536], [2.853, 9.393, 8.522], [0.011, 7.86, 7.199], [6.111, 2.72, 4.06], [5.956, 9.083, 7.15], [8.005, 8.587, 4.964], [3.307, 5.691, 10.347], [9.831, 10.346, 5.926], [0.694, 6.342, 9.94], [2.626, 8.931, 3.882], [8.05, 0.636, 3.582], [4.031, 0.08, 5.877], [7.587, 4.008, 1.641], [0.764, 1.699, 2.283], [5.439, 1.252, 8.157], [5.252, 10.301, 3.511], [1.654, 1.07, 6.542], [9.75, 3.782, 10.359], [9.78, 5.098, 7.86], [10.233, 9.461, 3.403], [4.708, 9.974, 0.488], [10.265, 8.584, 0.425], [4.854, 5.242, 5.019], [4.089, 2.783, 6.195], [9.243, 6.261, 1.443], [1.049, 4.275, 3.254], [8.474, 6.973, 9.206], [4.431, 7.031, 2.866]], "O": [[6.631, 0.784, 5.794], [10.424, 2.193, 4.695], [7.258, 4.658, 9.419], [2.505, 2.086, 4.286], [6.258, 3.637, 6.802], [7.702, 2.268, 9.681], [9.595, 0.677, 0.282], [3.236, 0.957, 2.19], [2.705, 1.555, 8.822], [4.286, 7.883, 5.52], [2.321, 6.376, 4.705], [5.145, 4.513, 2.457], [1.02, 4.516, 5.854], [2.978, 8.109, 0.248], [8.336, 9.251, 7.761], [5.527, 6.473, 8.81]], "Si": [[5.536, 0.181, 6.855], [5.446, 5.864, 3.5], [3.162, 9.661, 10.238], [7.658, 5.855, 1.865], [5.339, 3.592, 5.345], [0.194, 4.782, 9.374], [7.39, 8.48, 6.609], [8.932, 9.929, 4.391], [2.718, 3.118, 9.326], [4.119, 9.404, 4.614], [0.184, 10.051, 10.323], [0.805, 5.397, 4.486], [4.09, 5.527, 8.859], [2.113, 6.713, 0.469], [3.078, 1.515, 5.694], [8.322, 6.869, 4.775], [9.885, 9.467, 7.404], [6.528, 0.956, 4.178], [4.788, 0.482, 1.937], [8.046, 3.637, 0.005], [3.733, 6.328, 5.786], [6.945, 6.283, 9.681], [6.2, 3.171, 2.377], [2.051, 1.582, 1.19], [2.828, 7.359, 3.222], [5.011, 2.775, 7.657], [1.09, 2.63, 3.64], [9.204, 6.701, 7.624], [10.481, 1.415, 6.108], [9.632, 7.132, 10.484], [1.953, 0.32, 8.065], [0.344, 3.909, 7.175]]}}, "run_times": ["melt and quench on the learned potential PET-MAD-S 1.6 (with VASP's single points, to correct its pressure), 6 runs (98 to 104 atoms): 3,144 to 5,983 s each on 4 vCPUs (AMD EPYC, Intel Xeon).", "r²SCAN+rVV10 relaxation in VASP, 6 runs (98 to 104 atoms): 207 to 386 s each on 16 vCPUs (AMD EPYC).", "r²SCAN response to a field in VASP, 4 runs (98 to 100 atoms): 572 to 1,251 s each on 16 vCPUs (AMD EPYC).", "r²SCAN+rVV10 force constants in VASP, 4 runs (98 to 100 atoms): 460 to 760 s each on 16 vCPUs (AMD EPYC).", "r²SCAN+rVV10 elastic constants in VASP, 6 runs (98 to 104 atoms): 649 to 1,289 s each on 16 vCPUs (AMD EPYC, Intel Xeon).", "HSE06 levels in VASP, 4 runs (98 to 100 atoms): 88 to 239 s each on 16 vCPUs (AMD EPYC).", "r²SCAN optical spectrum in VASP, 4 runs (98 to 100 atoms): 427 to 653 s each on 16 vCPUs (AMD EPYC)."]}